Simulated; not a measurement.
{"step": "SiI2CH3* → SiICH3* + I*", "face": "NbSi₂(10-12)", "about": "Part of a network of reactions for the thermal atomic layer deposition of NbSi2 on itself. The slab was cut from the crystal at rev-vdW-DF2's lattice (a = 4.810, c = 6.607 Å), and is 7.6 Å thick, with its lowest 52% of atoms held and Si outermost. In rev-vdW-DF2 it had the lowest surface energy, by only 1 to 3%, of 24 endings of 6 low-index faces that aren't polar, each in its smallest cell, at chemical potentials midway between those of the film's equilibria with its two neighbouring solids. In rev-vdW-DF2's tests of this slab with Cl, CO and an adatom, a finer k-mesh than the energies' moved an energy of adsorption by up to 0.006 eV (0.5%), a wider cell (where the site was the same) by 0.01 eV (1.0%), and more held layers by 0.03 eV (2.5%), where the percentages are of those energies' mean size.", "method": "Plane-wave PAW DFT in our DFT code. rev-vdW-DF2 made the structures and vibrations, from starts that learned potentials proposed, and r²SCAN+rVV10, optB88-vdW and RPBE are single points on those structures. optB88-vdW is close kin to rev-vdW-DF2, so their agreement shows little, and RPBE has no dispersion, so it binds large fragments too weakly. A star marks what is adsorbed. Each fragment is alone in its cell on a clean face, where a film that grows is crowded and rough. Energies are electronic, with no zero-point energy unless they say so. The slab is Nb27Si60, with its lowest 45 atoms held, in a cell of 1.53 nm² by 25 Å, with a dipole correction. Its k-mesh is 2×2 shifted for structures and 3×3 shifted for energies, which are extrapolated from a Gaussian smearing of 0.2 eV. Each energy had a search for lower electronic states. rev-vdW-DF2's also tested for a magnet, and the other methods have spin only where it found one. Wavenumbers are with the slab held still, so by the reduced mass the stretch of a bond to one of its atoms is too low, by up to about half where that atom is much the lighter. Reactants and products are each at their lowest found, and apart, from runs that aren't among those timed here. Atoms count as bonded within 1.22 times the sum of their covalent radii plus 0.1 Å, and hollows of different stacking aren't told apart.", "search": "The learned potential PET-MAD began 18 scans and 40 guesses with the bonds half made, and refined the lowest, which it also tried at 24 other places. Another learned potential climbed from 32 copies of the lowest tops. DFT tried 4 of the lowest paths, and a lower one may exist. Moves between sites and conformers are taken to be faster than the step. One calculator jumped between all these structures, which is the likely cause of any warning on its trajectory's energy.", "known_errors": ["Against 15 barriers of small molecules on Ru, Rh, Ir and NiAl, derived from measurements (three are those of functionals that match molecular beams, one of them RPBE), the mean absolute error was 0.41 eV (46% of the mean size) in rev-vdW-DF2, 0.50 (55%) in r²SCAN+rVV10, 0.35 (39%) in optB88-vdW and 0.16 (18%) in RPBE. On average rev-vdW-DF2 put the 7 from the gas 0.56 eV (77%) too low, the 5 splittings on the surface 0.29 eV (31%) too low and the 3 recombinations 0.28 eV (22%) too high. In rev-vdW-DF2, 29 differences between them of over 0.2 eV (0.87 on average) were 58% off, and 86% had the right sign. So rev-vdW-DF2 missed our pass mark (0.2 eV and 25%, with differences under 50% off and 85% right in sign). RPBE met it. Trends between faces are barely tested. No measured case had a halogen, a precursor or a large ligand, or was on Mo or a silicide.", "A random 162 steps were searched again on PET-MAD alone, about three times as hard and from another seed. In rev-vdW-DF2 its top was over 0.1 eV lower (about 14% of a typical barrier) in 24, and that much higher in 11. Only 10 of the lower ones were converged saddles that lead to the products, and those were at most 0.5 eV lower.", "As a test of the program alone, VASP made r²SCAN+rVV10 single points on the same structures for 1099 steps of smaller fragments without spin. Its barriers differed from our DFT code's by a mean 0.004 eV (0.6% of their mean size), and by at most 0.03."], "outcome": "The top is a saddle that was converged on DFT's forces, with a negative curvature along its mode. DFT relaxations from its two sides gave the structures before and after it. Those could stop at 0.05 eV/Å, so either may be a shelf and no true minimum.", "top_above_the_reactants_eV": {"rev-vdW-DF2": 0.12, "r²SCAN+rVV10": 0.11, "optB88-vdW": 0.12, "RPBE": 0.14, "range": "0.03 eV, 24% of their mean size (0.01 eV without RPBE)"}, "reaction_energy_eV": {"rev-vdW-DF2": -0.53, "r²SCAN+rVV10": -0.67, "optB88-vdW": -0.43, "RPBE": -0.44, "range": "0.24 eV, 46% of their mean size (0.24 eV without RPBE)", "signs": "agree"}, "rates": {"about": "By transition-state theory, at kT/h over the highest in free energy of the top and the two sides, with no tunnelling, diffusion or count of equivalent paths. Where two fragments meet, a constant is per site, and is to be multiplied by both coverages. The adsorbate's atoms vibrate harmonically on a rigid slab, with imaginary modes and those under 50 cm⁻¹ raised to that, which understates the entropy of what is loosely bound.", "°C": [200, 300, 400], "forward": {"rev-vdW-DF2_zero_point_change_to_the_top_eV": -0.01, "rev-vdW-DF2_prefactor_over_the_top_at_300_°C_per_s": "4.8e+12", "log10_rate_constant_per_s": {"rev-vdW-DF2": [11.6, 11.8, 11.9], "r²SCAN+rVV10": [11.6, 11.8, 11.9], "optB88-vdW": [11.6, 11.8, 11.9], "RPBE": [11.3, 11.6, 11.7], "range": [0.3, 0.2, 0.2], "range_without_RPBE": [0.0, 0.0, 0.0]}}, "backward": {"rev-vdW-DF2_zero_point_change_to_the_top_eV": -0.01, "rev-vdW-DF2_prefactor_over_the_top_at_300_°C_per_s": "3.4e+12", "log10_rate_constant_per_s": {"rev-vdW-DF2": [5.8, 6.9, 7.8], "r²SCAN+rVV10": [4.2, 5.7, 6.7], "optB88-vdW": [6.8, 7.8, 8.5], "RPBE": [6.4, 7.4, 8.2], "range": [2.6, 2.1, 1.8], "range_without_RPBE": [2.6, 2.1, 1.8]}}}, "in_rev-vdW-DF2": {"apart": {"SiI2CH3*": "Si to 1 Nb; I to 1 Nb", "SiICH3*": "Si to 2 Nb and 1 Si; I to 1 Nb and 1 Si", "I*": "I to 1 Nb and 1 Si"}, "along_the_path": {"before": {"eV_against_the_top_on_the_structures_mesh": -0.11, "parting_Si5–I7_Å": 2.69, "bonded": "Si to 1 Nb; I to 1 Nb"}, "top": {"eV_against_the_top_on_the_structures_mesh": 0.0, "parting_Si5–I7_Å": 3.29, "bonded": "Si to 1 Nb; I to 1 Nb and 1 Si"}, "after": {"eV_against_the_top_on_the_structures_mesh": -0.16, "parting_Si5–I7_Å": 4.3, "bonded": "Si to 1 Nb and 1 Si; I to 1 Nb and 1 Si"}}, "at_the_top": {"bonds_to_the_slab_Å": {"Si5–Nb(s)": [2.52], "I7–Si(s)": [2.83], "I7–Nb(s)": [3.07]}, "own_bonds_Å": {"C1–H2": 1.1, "C1–H3": 1.1, "C1–H4": 1.1, "C1–Si5": 1.89, "Si5–I6": 2.54}, "bader_charge_e": -0.43, "bader_charges_e": {"C1": -0.72, "H2": 0.04, "H3": 0.03, "H4": 0.04, "Si5": 1.06, "I6": -0.47, "I7": -0.4}, "work_function_eV": {"clean": 4.98, "with_it": 4.78}, "d_band_centre_of_the_bonded_atoms_when_clean_eV": 0.62, "largest_move_of_a_slab_atom_Å": 0.18, "wavenumbers_cm-1": "68i 18 26 38 47 67 86 128 147 175 207 325 666 708 772 1212 1381 1387 2929 3010 3030", "structure_Å": "C1 0.00 0.00 3.12; H2 0.72 -0.77 3.44; H3 0.56 0.88 2.75; H4 -0.61 0.28 3.99; Si5 -1.08 -0.71 1.74; I6 -2.21 -2.60 3.00; I7 -3.26 1.76 1.81; Nb(s) -1.09 -0.56 -0.77; Nb(s) -2.51 2.36 -1.10; Si(s) -4.95 1.25 -0.41"}}, "run_times": ["a search for a fragment's poses with the learned potential PET-MAD (94 atoms): 357 s on 16 vCPUs (AMD EPYC).", "a search for a step's saddles with the learned potential PET-MAD (94 atoms): 1,058 s on 16 vCPUs (AMD EPYC).", "rev-vdW-DF2 search for a saddle and its ends in our DFT code, with the learned potential PET-MAD choosing the steps, 2 runs (94 atoms): 454 to 645 s each on 16 vCPUs (AMD EPYC).", "rev-vdW-DF2 relaxation of a slab in our DFT code (87 atoms): 33 s on 16 vCPUs (AMD EPYC).", "rev-vdW-DF2 single point on a slab in our DFT code, with a search for lower electronic states, 3 runs (87 to 94 atoms): 16 to 262 s each on 16 vCPUs (AMD EPYC).", "r²SCAN+rVV10 single point on a slab in our DFT code, with a search for lower electronic states, 2 runs (87 to 94 atoms): 89 to 146 s each on 16 vCPUs (AMD EPYC).", "optB88-vdW single point on a slab in our DFT code, with a search for lower electronic states, 2 runs (87 to 94 atoms): 48 to 54 s each on 16 vCPUs (AMD EPYC).", "RPBE single point on a slab in our DFT code, with a search for lower electronic states, 2 runs (87 to 94 atoms): 24 to 48 s each on 16 vCPUs (AMD EPYC).", "searches for saddles and their ends with a learned potential, and not DFT (94 atoms): 9 s on one shared H100.", "rev-vdW-DF2 force constants of an adsorbate by finite differences in our DFT code, 2 runs (94 atoms): 245 to 301 s each on 16 vCPUs (AMD EPYC)."]}